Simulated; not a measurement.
{"formula": "NbS", "space_group": "Pnma", "property": "orbital make-up of the electronic states", "method": {"name": "r²SCAN, with Löwdin's projections of the states", "program": "our DFT code", "known_error": "In our tests on 61 crystals, our DFT code and VASP agreed within 0.05 eV on a centre and 1 point on a share nine times in ten, but another choice of orbitals often changes a share by 10 to 60% of itself, and typically moves a centre by 0.1 eV, or by 0.3 for an early metal's d and 0.7 for a metal's p."}, "notes": ["Our DFT code projects the states on free atoms' orbitals, made orthogonal by Löwdin's method, and our own script averages over energy, so counts and shares are approximate.", "A shell's centre is the mean energy of the middle 80% of its filled states, over all its element's atoms, and its marks are the means around their 10% and 90% points. Its count includes its share of the bonds, so a formally empty shell has one too.", "Energies are from the Fermi level, and states are counted down to −17 eV. A shell may have gaps between its marks, so its centre is a mean and needn't be a level. Weight in a distant band can pull a mark far out, and the centre too.", "Densities of states are of both spins, and are converged to about 5%, except beside narrow peaks and in dips. Those at the Fermi level are averaged over about 0.1 eV, so beside a steep edge they take in its tail.", "The rest of the states lies in shells that aren't named, such as most elements' outer s, or in no orbital, as between the atoms. Most metals' empty p shells aren't projected on, so their neighbours' counts and shares take in part of that weight."], "values": {"filled_shells": {"Nb 4d": {"electrons_per_atom": 4.3, "centre_eV": -3.39, "lower_mark_eV": null, "upper_mark_eV": -0.5}, "S 3p": {"electrons_per_atom": 4.4, "centre_eV": -5.95, "lower_mark_eV": -7.6, "upper_mark_eV": -3.9}}, "states_at_the_fermi_level_per_eV_per_atom": 0.67, "mean_states_per_eV_per_atom_in_ranges_from_the_fermi_level": {"−1.5 to 0 eV": 0.4, "−0.3 to 0 eV": 0.57, "0 to 0.3 eV": 0.66, "0 to 1.5 eV": 0.65}, "shares_at_the_fermi_level_percent": {"Nb 4d": 86, "S 3p": 6, "the rest": 7}, "states_at_the_fermi_level_per_eV_per_atom_of_its_element": {"Nb 4d": 1.15, "S 3p": 0.084}}, "structure": {"cell": {"a": 6.449, "b": 3.33, "c": 5.975}, "sites": [["Nb", "4c", 0.0104, 0.25, 0.1973], ["S", "4c", 0.2188, 0.25, 0.5767]], "relaxed_in": "r²SCAN", "starting_structure": "a calculated one from the Alexandria database"}, "ground_state": {"method": "r²SCAN", "program": "our DFT code", "energy_above_hull_meV_per_atom": 45, "magnetic_order": "none"}, "notes_on_the_results": {"notes": ["Part of Nb 4d lies far down, among the s bands, which pull its lower mark down to −9.2 eV, so that isn't given as a value.", "Within 1.5 eV of the Fermi level the density of states, per eV and atom and averaged over about 0.1 eV, is highest (0.84) at the upper end of that range. Within 1.5 eV of the Fermi level it is lowest (0.26) at −1.20 eV."]}, "run_times": {"this_property": ["Our DFT code, r²SCAN single point with density of states (8 atoms, 396 k-points, 2,200-point k-mesh for the density of states): 15 s on 16 vCPUs (AMD EPYC)."]}}